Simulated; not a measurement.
{"formula": "La2CoC", "space_group": "Pmmn", "property": "relaxed structure and formation energy", "method": {"name": "r²SCAN", "program": "dft", "known_error": "On magnetic metals in our tests, it missed measured formation enthalpies by 0.08 eV per atom and volumes by 2% on average. Its competing phases and elements may have used any of our builds. Put on one zero, their energies agreed within 0.13 meV per atom in nine of ten, but about one magnetic run in fifty ended in another state."}, "notes": ["The hull is built from a list of measured and predicted phases of these elements, in the same method. Most of those were relaxed by a learned potential and then loosely by DFT, which in a few left the potential's cell as it was.", "In our tests the cohesive energies of 22 transition metals missed by 0.4 eV per atom on average, and a compound carries its elements' errors in proportion.", "The states at the Fermi level are averaged over about 0.1 eV.", "A label such as La1 counts that element's sites, in the structure's order.", "r²SCAN puts the magnetic metals Cr, Fe and Co too low in energy beside many of their compounds, so one that has been made can seem unstable, most of all where that element is among its competing phases. In our tests, the formation energies of CoSb, Co₂P, Zr₂Co, HfCo₂, FeGe, FeSi and Cr₃Si lay about 0.1 to 0.2 eV per atom above measured ones, but those of Pt's alloys with Cr or Fe (CrPt₃, FePt, FePt₃ and Fe₃Pt) lay about as far below."], "caution": "Some of these results are doubtful; see the notes after them.", "values": {"formation_energy_eV_per_atom": -0.113, "energy_above_hull_meV_per_atom": 76, "cohesive_energy_eV_per_atom": 5.16, "band_gap_eV": 0.0, "states_at_fermi_level_per_eV_per_atom": 0.62, "unenhanced_sommerfeld_coefficient_mJ_per_K2_per_mol_of_atoms": 1.46, "density_g_per_cm3": 6.27, "volume_Å3_per_atom": 23.1, "magnetic_order": "antiferromagnetic", "kind_of_order_is_decided_in_this_method": false, "net_moment_μB_per_formula_unit": 0.0, "dimensions_of_bonding": 3, "is_polar": false, "nearest_neighbours_Å": {"Co–C": 1.84, "La–C": 2.52, "La–Co": 2.58}, "neighbours": {"La1": "5 Co (1 at 2.58 and 4 at 3.31 Å), 4 C (2 at 2.74 and 2 at 2.98 Å) and 8 La (2 at 3.66, 2 at 3.84 and 4 at 3.95 Å)", "La2": "1 C at 2.52 Å, 2 Co at 2.94 Å and 8 La (2 at 3.66, 4 at 3.69 and 2 at 3.84 Å)", "Co": "2 C at 1.84 Å (166° apart) and 7 La (1 at 2.58, 2 at 2.94 and 4 at 3.31 Å)", "C": "2 Co at 1.84 Å (166° apart) and 5 La (1 at 2.52, 2 at 2.74 and 2 at 2.98 Å) [CCo₂La₅ pentagonal bipyramid]"}, "shortest_distances_of_other_pairs_Å": {"Co–Co": 3.66}, "lowest_mixture_of_other_formulas": [{"formula": "LaCo", "space_group": "P6_3/mmc", "share_of_atoms": 0.417, "formation_energy_eV_per_atom": -0.07, "structure_is_from": "our own calculations"}, {"formula": "La3CoC4", "space_group": "C2/m", "share_of_atoms": 0.333, "formation_energy_eV_per_atom": -0.314, "structure_is_from": "OQMD"}, {"formula": "La2C", "space_group": "R-3m", "share_of_atoms": 0.25, "formation_energy_eV_per_atom": -0.223, "structure_is_by_analogy": true}], "energy_above_that_mixture_meV_per_atom": 76}, "structure": {"origin_choice": 2, "cell": {"a": 3.66, "b": 5.461, "c": 9.248}, "sites": [["La", "2a", 0.25, 0.25, 0.1181], ["La", "2b", 0.25, 0.75, 0.4094], ["Co", "2a", 0.25, 0.25, 0.8396], ["C", "2b", 0.25, 0.75, 0.1364]], "relaxed_in": "r²SCAN", "before_relaxation": {"source": "a calculated one from the Alexandria database", "space_group": "Pmmn", "origin_choice": 2, "cell": {"a": 3.701, "b": 5.472, "c": 9.052}, "sites": [["La", "2a", 0.25, 0.25, 0.1173], ["La", "2b", 0.25, 0.75, 0.4145], ["Co", "2a", 0.25, 0.25, 0.8339], ["C", "2b", 0.25, 0.75, 0.1376]]}}, "notes_on_the_results": {"notes": ["DFT reaches this structure both by itself and after a learned potential has taken the relaxation's first steps. No distortion of lower symmetry was looked for, except any that an order of spins or orbitals brings, so the crystal may be unstable against one.", "Through its 4 C, La1 shares edges with 4 La, and corners with 8 La (La–C–La 76 to 173°). Through its 1 C, La2 shares corners with 4 La (La–C–La 94 to 142°). That count leaves out Co.", "The formation energy is relative to double hcp La, ferromagnetic fcc Co (lower in r²SCAN than its usual form) and graphite.", "Another structure of this formula, one from Alexandria in space group Immm, lies 71 meV per atom below the crystal. That structure has a formation energy of −0.184 eV per atom and 24.7 Å³ per atom, and is listed with 4 atoms in its primitive cell. On its own mesh of k-points, that structure's gap is zero in r²SCAN.", "The magnetic order is undecided, since the lowest states are too close to rank with confidence. DFT often gives a metal weak moments that the real one lacks, so this one's may not be real.", "In its magnetic order, a distortion strains the crystal by up to 0.2%, which is averaged out in the structure that is given."]}, "run_times": {"relaxation_and_ground_state": ["The learned potential PET-OMat, first guess at the structure, which DFT may not use (8 atoms): 7 s on 4 vCPUs (Intel Xeon).", "r²SCAN single point, 10 runs (8 atoms): from 18 s (288 k-points, light settings) to 66 s (240 k-points, spin-polarised, light settings) on 4 vCPUs (Intel Xeon), summing to 6.4 min.", "r²SCAN single point, 6 runs (16 atoms, spin-polarised): from 15 s (144 k-points, light settings) to 98 s (240 k-points) on 16 vCPUs, summing to 3.9 min.", "r²SCAN relaxation, 5 runs: from 11 s (8 atoms, 210 k-points, 6 steps) to 86 s (16 atoms, 240 k-points, spin-polarised, 6 steps) on 16 vCPUs, summing to 2.5 min.", "r²SCAN single point with band energies (16 atoms, 240 k-points, bands at 192 k-points, spin-polarised): 1.8 min on 16 vCPUs (Intel Xeon).", "Together these used 2.6 vCPU-hours."]}}